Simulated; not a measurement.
{"formula": "TlBe2CrF8", "space_group": "R-3", "property": "band gap", "method": {"name": "HSE06, without phonons or spin–orbit coupling, but for the values that name the coupling", "program": "dft", "known_error": "In our tests on 44 magnetic insulators of 3d metals, HSE06 missed the measured gap, mostly an edge of absorption, by 0.7 eV on average, and was usually too wide."}, "notes": ["The least direct gap is taken within one spin.", "HSE06's band edges were sought on its k-mesh, at points where the ground state's bands lie at or near their edges, and where its own levels pointed to a narrower gap. So a place that symmetry doesn't fix is usually taken from those bands, and is only rough.", "Excitations within a partly filled d shell can absorb light far below this gap.", "That is with the moments along c, and is only an estimate, since a magnet's band edges may be other states in the two methods.", "Coordinates of k are in the reciprocal axes of the conventional cell.", "The remaining notes are on the crystal's structure and ground state.", "r²SCAN+U can choose the wrong magnetic order, or give one to a crystal that really has none."], "caution": "The crystal's structure or ground state is in some doubt; see the notes after the results.", "structure": {"cell": {"a": 4.775, "c": 24.363}, "sites": [["Tl", "3a", 0, 0, 0], ["Be", "6c", 0, 0, 0.2363], ["Cr", "3b", 0, 0, 0.5], ["F", "6c", 0, 0, 0.2975], ["F", "18f", 0.0101, 0.3788, 0.8797]], "relaxed_in": "r²SCAN+U (U = 1 eV on Cr)", "starting_structure": "a calculated one from the Alexandria database"}, "values": {"band_gap_eV": 5.01, "gap_type": "indirect", "valence_top_at": "near k = (0.31, 0.33, 0.83)", "conduction_bottom_at": "zone-boundary point k = (0.5, 0, 0.5)", "least_direct_gap_eV": 5.06, "least_direct_gap_at": "near k = (0.33, 0.31, 0.67)", "band_gap_with_spin_orbit_eV": 5.0, "sizes_of_the_largest_moments_within_atomic_spheres_μB": {"Cr": 2.44}}, "ground_state": {"method": "r²SCAN+U", "program": "dft", "energy_above_hull_meV_per_atom": 13, "band_gap_eV": 3.94, "band_gap_with_spin_orbit_eV": 3.94, "magnetic_order": "ferromagnetic", "kind_of_order_is_decided_in_this_method": false}, "notes_on_the_results": {"notes": ["Both edges belong to the majority spin.", "The gap with spin–orbit coupling is HSE06's, less the 0.01 eV that the coupling takes from the gap in r²SCAN+U on this structure.", "The remaining notes are on the crystal's structure and ground state.", "The magnetic order is undecided, since the lowest states are too close to rank with confidence."]}, "run_times": {"this_property": ["HSE06 single point with band energies (12 atoms, 32 k-points, bands at 2 k-points, spin-polarised): 12 s on 16 vCPUs (AMD EPYC)."]}}